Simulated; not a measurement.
{"formula": "Fe3Ni4", "space_group": "I4/mmm", "property": "plasma frequency and Fermi velocity", "method": {"name": "r²SCAN", "program": "The DFT code and BoltzTraP2 26.3.1", "known_error": "In our tests on 28 metals, its plasma frequencies missed the measured ones by 13% in the median and were mostly too high, most of all in the magnets Fe and FeSn, at 1.7 and 2.6 times the measured."}, "notes": ["BoltzTraP2 interpolated the bands from 1596 irreducible k-points. The sums over the Fermi surface are at 300 K, without spin–orbit coupling. The plasma frequency is Drude's, unscreened. All electrons are taken to have one mean free path λ, which isn't calculated. Correlations that make electrons heavier are left out.", "These are the figures of the magnetic order that is given, and can change much with that order.", "The remaining notes are on the crystal's structure and ground state.", "r²SCAN puts the magnetic metals Cr, Fe and Co too low in energy beside many of their compounds, so one that has been made can seem unstable, most of all where that element is among its competing phases.", "r²SCAN can give a metal moments that are too large, or that the real one lacks, and can choose the wrong order."], "structure": {"cell": {"a": 2.864, "c": 19.102}, "sites": [["Fe", "2a", 0, 0, 0], ["Fe", "4e", 0, 0, 0.2892], ["Ni", "4e", 0, 0, 0.1429], ["Ni", "4e", 0, 0, 0.4316]], "relaxed_in": "r²SCAN", "starting_structure": "a calculated one from the Alexandria database"}, "values": {"plasma_frequency_eV": 5.91, "rms_fermi_velocity_1e5_m_per_s": 4.59, "resistivity_times_mean_free_path_1e-16_ohm_m2": 9.59, "lowest_plasma_frequency_eV": 5.9, "highest_plasma_frequency_eV": 5.93, "resistivity_times_mean_free_path_along_best_axis_1e-16_ohm_m2": 8.56, "resistivity_times_mean_free_path_along_worst_axis_1e-16_ohm_m2": 12.6, "spin_polarisation_of_current_percent": 80}, "ground_state": {"method": "r²SCAN", "program": "dft", "energy_above_hull_meV_per_atom": 84, "magnetic_order": "ferromagnetic"}, "notes_on_the_results": {"notes": ["The plasma frequency is 5.90 eV in the ab plane and 5.93 along c, with a root mean square of 5.91.", "The resistivity times λ is 8.56 × 10⁻¹⁶ Ω m² in the ab plane and 12.6 along c, with a harmonic mean of 9.59.", "The mean plasma frequency is 5.61 eV for the majority spin and 1.86 eV for the minority spin, which add in squares. In these sums the two spins have 0.14 and 0.57 states per eV and atom, with root-mean-square velocities of 9.74 and 1.61 × 10⁵ m/s. With one relaxation time, the current's spin polarisation is 80%, in favour of the majority spin.", "The remaining notes are on the crystal's structure and ground state.", "Another structure of this formula, one from Alexandria in space group Immm, lies 62 meV per atom below the crystal."]}, "run_times": {"this_property": ["r²SCAN single point with band energies, 11 runs (7 atoms, 1,152 k-points, spin-polarised): from 11 s (bands at 106 k-points) to 23 s (bands at 399 k-points) on 16 vCPUs (AMD EPYC), summing to 3.3 min.", "BoltzTraP2, band interpolation and Boltzmann transport, 4 runs (7 atoms, 16 bands): from 34 s (641 irreducible k-points) to 58 s (1,596 irreducible k-points) on 4 vCPUs (AMD EPYC), summing to 2.9 min.", "Together these used 64 vCPU-minutes."]}}